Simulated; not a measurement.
{"formula": "C3H4N6O", "space_group": "P2_1/c", "property": "effective masses", "method": {"name": "r²SCAN+rVV10 without spin–orbit coupling or phonons, as the bare bands' conductivity masses, averaged over each edge's carriers at 300 K", "program": "The DFT code and BoltzTraP2 26.3.1"}, "notes": ["A carrier's mass is the harmonic mean over directions.", "The distance to the next band is the least at one k-point, among the states within 0.1 eV of the edge.", "A density-of-states mass gives the effective density of states at 300 K, and can lie under the conductivity mass where a band isn't parabolic.", "Values are capped at 50 mₑ. A heavier mass is only rough, and the interpolation's noise can make it far too light.", "Coordinates of k are in the reciprocal axes of the conventional cell.", "The remaining notes are on the crystal's structure and ground state.", "In a crystal of molecules, the gap in r²SCAN+rVV10 was typically 35 to 45% narrower than by G₀W₀ in our tests."], "caution": "Some of these results are doubtful; see the notes after them.", "values": {"electron_mass_mₑ": 5.0, "electron_masses_by_direction_mₑ": {"at 14° from [101]": 3.8, "along b": 4.5, "at 21° from [10−1]": 8.7}, "electron_density_of_states_mass_mₑ": 4.6, "effective_density_of_conduction_states_at_300_K_per_cm3": 2.5e+20, "conduction_bottom_at": "zone-boundary point k = (0.5, 0, 0)", "distance_to_the_next_conduction_band_eV": 0.0, "hole_mass_mₑ": "over 50", "hole_masses_by_direction_mₑ": {"at 18° from a": "over 50", "along b": "over 50", "at 18° from the normal to the ab plane": "over 50"}, "hole_density_of_states_mass_mₑ": 33, "effective_density_of_valence_states_at_300_K_per_cm3": 4.7e+21, "valence_top_at": "near k = (0.08, 0.33, 0.17)", "distance_to_the_next_valence_band_eV": 0.0}, "structure": {"cell": {"a": 5.944, "b": 7.892, "c": 11.443, "beta": 98.67}, "sites": [["C", "4e", 0.0304, 0.1366, 0.3909], ["C", "4e", 0.2732, 0.6849, 0.5813], ["C", "4e", 0.3328, 0.7187, 0.2001], ["H", "4e", 0.2677, 0.5483, 0.5928], ["H", "4e", 0.3614, 0.6976, 0.7767], ["H", "4e", 0.3874, 0.7174, 0.5187], ["H", "4e", 0.4797, 0.6358, 0.2005], ["O", "4e", 0.2855, 0.0286, 0.8569], ["N", "4e", 0.0455, 0.7502, 0.039], ["N", "4e", 0.1091, 0.2329, 0.0577], ["N", "4e", 0.1157, 0.014, 0.782], ["N", "4e", 0.13, 0.6112, 0.207], ["N", "4e", 0.2308, 0.0787, 0.438], ["N", "4e", 0.2741, 0.1648, 0.5429]], "relaxed_in": "r²SCAN+rVV10", "starting_structure": "a measured one from the Crystallography Open Database"}, "ground_state": {"method": "r²SCAN+rVV10", "program": "dft", "energy_above_hull_meV_per_atom": 495, "magnetic_order": "none"}, "notes_on_the_results": {"notes": ["Holes, whose edge lies at a point near k = (0.08, 0.33, 0.17): 66 mₑ at 18° from a, 86 along b and 99 at 18° from the normal to the ab plane, with a harmonic mean of 81. Their density-of-states mass, with all bands and valleys, is 32.6 mₑ. At the edge's own wavevector, the next band lies 0.02 eV lower. Among the states within 0.1 eV of the edge, that vertical distance falls to zero.", "HSE06 puts the valence top at Γ, so the holes' masses may differ from these.", "The remaining notes are on the crystal's structure and ground state.", "Its volume ends 6% smaller than in the measured structure from which it began. The calculation leaves out thermal and zero-point expansion."], "on_the_method": {"known_error": "We have no test on crystals of molecules or on bands as narrow as its electrons' and holes', whose masses depend strongly on the functional, and whose real carriers often hop as small polarons."}}, "run_times": {"this_property": ["r²SCAN+rVV10 single point with band energies, 6 runs (56 atoms, 24 k-points): from 4 s (bands at 1 k-point) to 59 s (bands at 320 k-points) on 16 vCPUs, summing to 3.0 min.", "BoltzTraP2, band interpolation and Boltzmann transport (56 atoms, 10 bands, 332 irreducible k-points): 5 s on 4 vCPUs (AMD EPYC).", "Together these used 49 vCPU-minutes."]}}